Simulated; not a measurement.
{"formula": "Be3Al2Si6O18", "space_group": "P6/mcc", "property": "relaxed structure and ground state", "method": {"name": "HSEsol", "program": "dft", "in_general": "The crystal is relaxed with density functional theory in a plane-wave PAW code, using HSEsol, a hybrid of PBEsol with a quarter of exact exchange at short range, with spin. DFT starts from a learned potential's guess (PET-MAD or PET-OMat) where that lies near the starting structure, and from the starting structure too where the guess goes far. A few collinear magnetic orders are tried wherever a moment survives, and the relaxation keeps the starting symmetry unless such an order lowers it. All this is at 0 K, for perfectly ordered crystals, without zero-point energy, spin–orbit coupling, a Hubbard U or long-range dispersion forces. Here r²SCAN relaxes each crystal first and searches its magnetic orders. HSEsol then relaxes it again on a coarser k-mesh, and its energy is corrected to the usual mesh by the change that r²SCAN shows between the two. In HSE06, where we tested it, that leaves an error of about 2 meV per atom in an insulator, and up to 20 in a metal. Where both functionals give a crystal no moments and a gap of over 0.15 eV, and r²SCAN shows that the coarser mesh displaces its structure, that is corrected in the same way.", "caveats": ["HSEsol keeps HSE06's screening length, which HSE06's authors chose partly by its agreement with 13 solids' measured band gaps, and this crystal may have been among them."]}, "values": {"volume_Å3_per_atom": 11.52, "density_g_per_cm3": 2.67, "formation_energy_eV_per_atom": -3.044, "band_gap_eV": 7.27, "least_direct_gap_eV": 7.36, "magnetic_order": "none"}, "structure": {"cell": {"a": 9.168, "c": 9.176}, "sites": [["Be", "6f", 0.5, 0, 0.25], ["Al", "4c", "1/3", "2/3", 0.25], ["Si", "12l", 0.1158, 0.3885, 0], ["O", "12l", 0.0739, 0.763, 0], ["O", "24m", 0.1454, 0.4995, 0.1455]], "relaxed_in": "HSEsol", "starting_structure": "a measured one from the Crystallography Open Database", "before_relaxation": {"space_group": "P6/mcc", "cell": {"a": 9.208, "c": 9.188}, "sites": [["Be", "6f", 0.5, 0, 0.25], ["Al", "4c", "1/3", "2/3", 0.25], ["Si", "12l", 0.1159, 0.3876, 0], ["O", "12l", 0.0734, 0.7631, 0], ["O", "24m", 0.1456, 0.4985, 0.1453]]}}, "measured": ["Measured at an unlisted temperature: a = 9.208 Å and c = 9.188 Å (Hazen et al., American Mineralogist 71, 977, 1986; COD 9001018). The relaxed volume is 1.0% smaller. In the measured cell, the relaxed fractional coordinates put every atom within 0.01 Å of its measured place."], "notes_on_the_results": {"notes": ["Relaxed Be₃Al₂Si₆O₁₈: space group P6/mcc, 58 atoms in the primitive cell, 11.52 Å³ per atom, 2.67 g/cm³", "Neighbours: Be has 4 O at 1.64 Å [BeO₄, with angles of 91, 109 and 132°]. Al has 6 O at 1.90 Å [AlO₆ octahedron, angles 76 to 97°]. Si has 4 O (2 at 1.59 and 2 at 1.62 Å) [SiO₄ tetrahedron]. O1 has 2 Si at 1.59 Å (168° apart). O2 has 1 Si at 1.62 Å, 1 Be at 1.64 Å and 1 Al at 1.90 Å. The shortest Be–Al distance is 2.65 Å, Be–Si 2.92 Å, Si–Si 3.17 Å and Al–Si 3.26 Å.", "Formation energy: −3.044 eV per atom, from hcp Be (space group P6_3/mmc), fcc Al (space group Fm-3m), Si (space group Fd-3m) and O₂ molecules.", "Magnetism: no moments.", "r²SCAN had relaxed the crystal to 11.68 Å³ per atom.", "Band gap (HSEsol): 7.27 eV, indirect, from K to Γ. The least direct gap is 7.36 eV, at Γ. On this structure r²SCAN's gap is 6.20 eV, and its least direct gap is 6.29 eV."]}, "run_times": {"this_calculation": ["The learned potential PET-MAD, first guess at the structure, which DFT may not use (58 atoms): 14 s on 4 vCPUs (Intel Xeon).", "r²SCAN single point, 3 runs (58 atoms): from 8 s (4×4×4 k-mesh) to 22 s (3×3×3 k-mesh, spin-polarised) on 16 vCPUs (AMD EPYC), summing to 38 s.", "r²SCAN single point (58 atoms, 2×2×2 k-mesh): 16 s on 4 vCPUs (Intel Xeon).", "r²SCAN relaxation (58 atoms, 3×3×3 k-mesh, 4 steps): 19 s on 16 vCPUs (AMD EPYC).", "HSEsol relaxation (58 atoms, 2×2×2 k-mesh, 4 steps): 7.2 min on 16 vCPUs (Intel Xeon).", "r²SCAN single point with band energies, 3 runs (58 atoms, 3×3×3 k-mesh): from 10 s (bands at 14 k-points) to 18 s (bands at 40 k-points) on 16 vCPUs (AMD EPYC), summing to 44 s.", "HSEsol single point with band energies (58 atoms, 2×2×2 k-mesh, bands at 1 k-point): 83 s on 16 vCPUs (AMD EPYC).", "Together these used 2.8 vCPU-hours."]}}